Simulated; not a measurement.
{"formula": "SnGeSe2", "space_group": "Pmc2_1", "property": "spin–orbit splittings at the band edges", "method": {"name": "r²SCAN with spin–orbit coupling", "program": "dft", "known_error": "In our tests on 11 semiconductors with no atom heavier than tellurium, r²SCAN's split-off energies were typically 5% under the measured ones (in Carrier and Wei, arXiv:cond-mat/0403409), while its gaps are usually too narrow, and its spin splittings have had only one test against measurement (Sakano et al., arXiv:1205.3005)."}, "notes": ["The bands, and so the gap, were made self-consistent with spin–orbit coupling, with no atom moved.", "The ground state's gap with the coupling is from another run, whose band edges were sought in another way.", "Coordinates of k are in the reciprocal axes of the conventional cell."], "caution": "The crystal's structure or ground state is in some doubt; see the notes after the results.", "structure": {"cell": {"a": 3.951, "b": 4.58, "c": 11.187}, "sites": [["Sn", "2a", 0, 0.1354, 0], ["Ge", "2b", 0.5, 0.3762, 0.2366], ["Se", "2a", 0, 0.261, 0.7542], ["Se", "2b", 0.5, 0.2692, 0.4585]], "relaxed_in": "r²SCAN+rVV10", "starting_structure": "a calculated one from the Materials Project"}, "values": {"r²SCAN_gap_without_the_coupling_eV": 1.01, "r²SCAN_gap_with_the_coupling_eV": 0.89, "valence_top_at": "near k = (0, 0.29, 0)", "conduction_bottom_at": "near k = (0.5, 0.1, 0)", "valence_spin_splitting_meV": 78, "conduction_spin_splitting_meV": 20}, "ground_state": {"method": "r²SCAN+rVV10", "program": "dft", "energy_above_hull_meV_per_atom": 21, "magnetic_order": "none"}, "notes_on_the_results": {"notes": ["Without the coupling, neither edge is a threefold level that lies clear of the other bands, so no split-off energy is given.", "Spins at the valence edge: the band's two branches lie 78 meV apart, with their spins along [1 0 0]. The edge is a valley away from the k-points at which time reversal makes them meet, so it has no linear coefficient. Of such points the band comes nearest to the edge at the zone-boundary point k = (0, 0.5, 0), 44 meV lower, near which its branches part by 2αk, with α of 0.22 eV Å along [0 1 0], 0.11 along [1 0 0], and next to nothing at right angles to both.", "Spins at the conduction edge: the band's two branches lie 20 meV apart. The edge lies 0.143 Å⁻¹ from the zone-boundary point k = (0.5, 0, 0), where time reversal makes them meet, and 141 meV lower than the band there. That is more than the splitting, so the edge has been moved by something else, and no linear coefficient describes it.", "The remaining notes are on the crystal's structure and ground state.", "At its size, the gap in r²SCAN+rVV10 is typically 20 to 40% too narrow, by our tests, and can be under half the real one."]}, "run_times": {"this_property": ["r²SCAN single point, 2 runs (8 atoms): 9 s (50 k-points) and 16 s (192 k-points) on 4 vCPUs (Intel Xeon 6975P-C).", "r²SCAN single point with band energies, 4 runs (8 atoms, 50 k-points): from 8 s (bands at 6 k-points) to 46 s (bands at 91 k-points) on 4 vCPUs, summing to 83 s.", "r²SCAN+SOC single point with band energies (8 atoms, 50 k-points, with a search for the band edges over many further k-points): 43 s on 16 vCPUs (AMD EPYC).", "Together these used 19 vCPU-minutes."]}}